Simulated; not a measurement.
{"formula": "YAl3N4", "space_group": "Cm", "property": "core-level shift in X-ray photoemission", "of": {"line": "Al 2p", "reference": "aluminium, in space group 225"}, "method": {"name": "r²SCAN without spin–orbit coupling, with a core electron taken out of one atom in a supercell of 64 atoms, and the valence electrons relaxed (ΔSCF). Our own script subtracts the reference crystal's result", "program": "VASP 6.6.1, with our DFT code and pydefect 0.10.1 for a charged supercell's images", "known_error": "In our tests on 31 lines of mostly covalent crystals with a gap and no oxygen or halogen, it missed the measured shifts by 0.3 eV on average, usually too high, and by about 0.9 in diamond, AlN and ZnS, while in ionic oxides most shifts were about 1 eV too high."}, "notes": ["The hole leaves the supercell charged. The screening part includes a correction of +0.44 eV for its periodic images, with the electrons' permittivity of 4.8 to 5.2 that our DFT code gives in r²SCAN.", "Counted from the valence band's top, as the known error's measurements of such crystals are too, a shift tells as much of that top as of the atom's charge. Counted from the Fermi level, as most spectra are, the line would lie higher by up to that top's real distance from the conduction band. The top is r²SCAN's, whose error differs between kinds of state, so a small shift between two crystals with unlike tops may be the functional's.", "The sites of Al are numbered as the structure lists them, and a value without a site is the mean over its atoms.", "A positive shift is a higher binding energy than the reference's. The initial-state part is from the level's depth in the ground state, and the screening part is positive where the hole is screened less well than in the reference. Satellites, vibrations and surfaces are left out.", "The level's depth is from the crystal's own cell, and the screening part from two runs of the supercell with the same settings, with the hole and without. There the hole's atom is a species of its own, and the others may have softer PAW files.", "The reference was calculated at its measured structure.", "The remaining notes are on the crystal's structure and ground state.", "The gap in r²SCAN is typically 20 to 30% too narrow, by our tests."], "values": {"binding_energy_from_the_valence_band_top_eV": 72.06, "binding_energy_shift_eV": -0.64, "initial_state_part_eV": -2.28, "screening_part_eV": 1.64, "binding_energy_from_the_valence_band_top_by_site_eV": {"Al1": 72.2, "Al2": 71.9, "Al3": 72.09}, "binding_energy_shift_by_site_eV": {"Al1": -0.5, "Al2": -0.8, "Al3": -0.61}, "initial_state_part_by_site_eV": {"Al1": -2.14, "Al2": -2.45, "Al3": -2.25}, "screening_part_by_site_eV": {"Al1": 1.63, "Al2": 1.65, "Al3": 1.64}, "counted_from": "the valence band's top", "reference_counted_from": "the Fermi level"}, "structure": {"cell": {"a": 11.845, "b": 3.27, "c": 5.734, "beta": 118.32}, "sites": [["Y", "2a", 0, 0, 0], ["Al", "2a", 0.236, 0, 0.8851], ["Al", "2a", 0.4981, 0, 0.4855], ["Al", "2a", 0.7509, 0, 0.4139], ["N", "2a", 0.0531, 0, 0.6809], ["N", "2a", 0.3038, 0, 0.2897], ["N", "2a", 0.5733, 0, 0.2668], ["N", "2a", 0.7878, 0, 0.784]], "relaxed_in": "r²SCAN", "starting_structure": "an ordered model of a disordered alloy, made by putting other elements into a structure from the Materials Project or the Crystallography Open Database and relaxing it with the learned potential PET-OMat"}, "ground_state": {"method": "r²SCAN", "program": "our DFT code", "energy_above_hull_meV_per_atom": 276, "magnetic_order": "none"}, "run_times": {"this_property": ["Our DFT code, r²SCAN DFPT permittivity and Born charges with their ground state (8 atoms, 200 k-points, further k-points of its own for the field's response): 8 s on 16 vCPUs (AMD EPYC).", "pydefect, image-charge correction: 3 s on 4 vCPUs (AMD EPYC).", "Its runs, timed or not, include those on its reference."]}}